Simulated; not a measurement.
{"formula": "Cu4ZrTe4", "space_group": "I-42m", "property": "Bader charges", "method": {"name": "r²SCAN+rVV10, with Bader's analysis of the density", "program": "our DFT code", "known_error": "In our tests on over 100 crystals, our DFT code's and VASP's mean charges of an element differed by 0.01 e in the median, and by about 0.3 e at most, in perchlorates, where our DFT code's match a calculation with all the electrons."}, "notes": ["Sites are numbered by element in the order of the structure's list, and are given only where an element's atoms differ by 0.05 e or more.", "A Bader charge is not an oxidation state: in a salt it's usually smaller, and in an alloy it also counts how the atoms share the space.", "Our own script averages the atoms' charges, and gives any maximum of the density on a bond between two like atoms of a non-metal or metalloid to those atoms.", "The values leave out spin–orbit coupling.", "The remaining notes are on the crystal's structure and ground state.", "r²SCAN+rVV10 puts Cu's and Ag's filled d levels too high, so such a compound's gap is typically 0.6 to 1.1 eV too narrow, and can close."], "values": {"mean_charges_e": {"Cu": 0.14, "Zr": 1.62, "Te": -0.54}, "charges_of_unlike_sites_e": {"Cu1": 0.1, "Cu2": 0.17}, "mean_basin_volumes_Å3": {"Cu": 16.7, "Zr": 15.2, "Te": 34.4}}, "structure": {"cell": {"a": 5.987, "c": 12.25}, "sites": [["Cu", "4c", 0, 0.5, 0], ["Cu", "4e", 0, 0, 0.2343], ["Zr", "2a", 0, 0, 0], ["Te", "8i", 0.2355, 0.2355, 0.3716]], "relaxed_in": "r²SCAN+rVV10", "starting_structure": "a calculated one from the Alexandria database"}, "ground_state": {"method": "r²SCAN+rVV10", "program": "our DFT code", "energy_above_hull_meV_per_atom": 58, "magnetic_order": "none"}, "run_times": {"this_property": ["Our DFT code, r²SCAN+rVV10 single point with Bader charges (9 atoms, 200 k-points): 34 s on 4 vCPUs (AMD EPYC)."]}}